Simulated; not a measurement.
{"formula": "SrMg3SiN4", "space_group": "I4_1/a", "property": "doping limits", "method": {"name": "r²SCAN supercells of the charged native defects, at one k-point, corrected for their size, and set against HSE06's band edges", "program": "VASP 6.6.1, with our DFT code for the band edges and the permittivity, and pydefect 0.10.1 for the correction", "known_error": "Where two crystals' limits differed by 0.75 eV or more, the one with the lower value had reached the higher measured carrier density in 26 of 26 p-type pairs, mostly against three oxides, and 36 of 47 n-type ones, and in wide gaps the limits can be too hopeful by 0.7 eV or more."}, "notes": ["The limits are from vacancies of Sr, Mg, Si and N; the vacancy of a whole SiN₄ ion; interstitial Sr, Mg, Si and N; the antisites N on Sr, N on Mg, N on Si, Sr on N, Mg on N, Si on N, Si on Sr, Si on Mg and Mg on Si. Of the sites of N, only three were calculated. Net charges are in brackets, with any spin. With its electrons paired, each is taken at its usual charges, or, if it has none, at growing charges of both signs, up to one that is too great for it, and beyond 4 only as far as its ions' full charges lead. Unpaired electrons are tried where one of those states has a level for them. A listed state needn't be the defect's stable one anywhere in the gap, and at a high charge may include carriers that the host traps beside it. No molecular ion was calculated as an interstitial. The supercell has 72 atoms, and its images lie 10.6 Å apart. There, at one mean-value k-point, away from Γ, VASP relaxed 234 defect structures with PBEsol, and then, with r²SCAN, each defect's best at each charge that it held. A relaxation stops, often at its first step in the second functional, once it is predicted to gain under 4 meV more in the first or 8 meV in the second, and that gain is counted. One that runs out of steps may have up to 50 meV left. The size correction (after Kumagai and Oba) uses a static permittivity of 16.7 to 17.1 by axis.", "A limit is the Fermi level at which the first of these native defects costs nothing, and says nothing of whether a dopant dissolves or is shallow.", "The remaining notes are on the crystal's structure and ground state.", "The gap in r²SCAN is typically 20 to 30% too narrow, by our tests."], "caution": "Some of these results are doubtful; see the notes after them.", "structure": {"origin_choice": 2, "cell": {"a": 11.519, "c": 13.543}, "sites": [["Sr", "16f", 0.2393, 0.0113, 0.3248], ["Mg", "16f", 0.0032, 0.3898, 0.8204], ["Mg", "16f", 0.0213, 0.4104, 0.5604], ["Mg", "16f", 0.0264, 0.4044, 0.0621], ["Si", "16f", 0.0358, 0.427, 0.3064], ["N", "16f", 0.0436, 0.096, 0.4171], ["N", "16f", 0.0531, 0.0767, 0.2001], ["N", "16f", 0.0804, 0.0749, 0.6856], ["N", "16f", 0.0934, 0.086, 0.9485]], "relaxed_in": "r²SCAN", "starting_structure": "a measured one from the Crystallography Open Database"}, "values": {"host_band_gap_eV": 3.76, "p_type_limit_above_valence_band_eV": null, "n_type_limit_below_conduction_band_eV": 0.43, "growth_for_these_limits": "the best for each doping"}, "ground_state": {"method": "r²SCAN", "program": "our DFT code", "energy_above_hull_meV_per_atom": 0, "magnetic_order": "none"}, "notes_on_the_results": {"notes": ["Aligned by the mean electrostatic potential, HSE06's valence-band top lies 0.59 eV below r²SCAN's, and its conduction-band bottom level with r²SCAN's, whose gap is 3.17 eV with the supercell's settings. The chemical potentials are bounded by the crystal's competing phases, calculated in our DFT code with r²SCAN at 0 K, and by N₂ at 1000 K and 1 bar, with free energies from CODATA and the NIST-JANAF tables. Any lower form of its own formula is ignored.", "p-type limit: not settled, since the atoms didn't settle around one form of interstitial Si (4+), which might pin first. The structures that did settle put it at 0.62 eV or more, counted from the valence-band top into the gap. With the Fermi level at that value, Si on Mg (2+) costs nothing. This is with chemical potentials, counted from the elements at 0 K, of −0.60 eV for Sr, −0.85 eV for Mg, −3.37 eV for Si and −1.03 eV for N, in equilibrium with N₂ gas at 1000 K and 1 bar, solid Mg₃N₂ from the Materials Project and solid SrMg₂N₂ from the Materials Project.", "In that growth, with the Fermi level at the valence-band top, the formation energies, in the order in which the donors would pin it, are −1.24 eV for Si on Mg (2+), −1.16 eV for the N vacancy (3+), −0.77 eV for interstitial Mg (2+), −0.67 eV for the N vacancy (2+, spin 1/2), −0.48 eV for the SiN₄ vacancy (5+, spin 1/2), −0.56 eV for the SiN₄ vacancy (6+), −0.40 eV for Mg on N (5+), −0.21 eV for Mg on N (4+, spin 1/2), −0.10 eV for interstitial Si (4+), 0.31 eV for Mg on N (3+), 0.72 eV for the SiN₄ vacancy (7+, spin 1/2), 1.26 eV for Si on N (5+), 1.10 eV for Sr on N (4+, spin 1/2), 1.39 eV for Sr on N (5+), 2.25 eV for Si on N (6+, spin 1/2), 0.39 eV for the N vacancy (+), 3.29 eV for Si on N (7+), 1.66 eV for Sr on N (3+), 1.80 eV for interstitial N (3+), 2.41 eV for Si on N (4+, spin 1/2), 1.93 eV for interstitial Si (3+, spin 1/2), 1.63 eV for interstitial N (2+, spin 1/2), 1.82 eV for interstitial Sr (2+), 3.20 eV for N on Mg (3+), 3.79 eV for Si on N (3+), 2.80 eV for Mg on N (2+, spin 1/2), 3.33 eV for N on Si (2+, spin 1/2), 3.94 eV for N on Mg (2+, spin 1/2), 1.97 eV for interstitial N (+, spin 1), 4.26 eV for Sr on N (2+, spin 1/2), 4.33 eV for Si on Sr (2+), 5.73 eV for Si on N (2+, spin 1/2), 4.19 eV for N on Si (+), 4.74 eV for interstitial Sr (+, spin 1/2), 5.04 eV for N on Mg (+), 5.75 eV for Mg on N (+), 5.79 eV for Si on Sr (+, spin 1/2), 6.43 eV for N on Sr (+), 7.10 eV for Si on N (+) and 7.46 eV for Sr on N (+). Where a defect costs more at a greater charge, by these energies it never takes that charge with the Fermi level in the gap. For a lower form of Si on N (7+) and a lower form of Si on N (6+, spin 1/2) there is only a rough estimate from PBEsol, by which each would pin the Fermi level later. Si on Mg (2+) has 4 N at 1.77 to 1.85 Å, where Mg had 4 N at 2.06 to 2.23 Å.", "n-type limit: 0.43 eV, counted from the conduction-band bottom into the gap. With the Fermi level there, the Sr vacancy (2−) and Mg on Si (2−) cost nothing. This is in the growth that favours n-type doping most, with chemical potentials, counted from the elements at 0 K, of −0.28 eV for Sr, −0.23 eV for Mg, −0.91 eV for Si and −2.18 eV for N, in equilibrium with solid SrMgSi (structure by analogy) and solid SrSiN₂ from the Materials Project. The limit depends on how stable solid SrMgSi really is, for which only a predicted structure was used.", "In that growth, with the Fermi level at the conduction-band bottom, the formation energies, in the order in which the acceptors would pin it, are −0.87 eV for the Sr vacancy (2−), −0.87 eV for Mg on Si (2−), −0.41 eV for the Mg vacancy (2−), 2.53 eV for N on Mg (5−), 2.03 eV for the Si vacancy (4−), 2.95 eV for N on Sr (5−), 2.54 eV for N on Sr (4−, spin 1/2), 2.54 eV for N on Mg (4−, spin 1/2), 2.27 eV for N on Sr (3−), 2.57 eV for the N vacancy (3−), 2.59 eV for interstitial N (3−), 2.92 eV for N on Mg (3−), 2.18 eV for the N vacancy (2−, spin 1/2), 3.31 eV for the Si vacancy (3−, spin 1/2), 3.41 eV for interstitial N (2−, spin 1/2), 3.46 eV for N on Sr (2−, spin 1/2), 3.50 eV for N on Mg (2−, spin 1/2), 1.90 eV for the N vacancy (−), 2.17 eV for the Mg vacancy (−, spin 1/2), 6.71 eV for N on Si (3−), 2.33 eV for interstitial N (−), 2.35 eV for Mg on Si (−, spin 1/2), 7.86 eV for Mg on N (3−), 3.32 eV for Si on N (−), 9.99 eV for Sr on N (3−), 7.18 eV for N on Si (2−, spin 1/2), 7.49 eV for Mg on N (2−, spin 1/2), 9.43 eV for Sr on N (2−, spin 1/2), 5.32 eV for N on Mg (−, spin 1), 5.46 eV for N on Sr (−, spin 1), 7.62 eV for Mg on N (−), 8.89 eV for N on Si (−) and 9.41 eV for Sr on N (−). Where a defect costs more at a greater charge, by these energies it never takes that charge with the Fermi level in the gap. Around the Sr vacancy (2−), its 7 nearest N (at first 2.64 to 2.97 Å away) move about 0.1 Å outwards, its nearest Mg (at first 3.17 Å away) moves about 0.1 Å inwards, and its 2 nearest Si (at first 3.21 Å away) move by under 0.05 Å on average.", "HSE06 often falls short in a gap this wide. DD-RSH-CAM, a hybrid whose exact exchange follows the crystal's screening in r²SCAN, puts the band edges 4.4 eV apart, by our DFT code and without spin–orbit coupling. With its edges in place of HSE06's, the same defects would give an n-type limit of 0.59 eV. In our tests on four oxides and nitrides, published n-type limits lay within about 0.2 eV of DD-RSH-CAM's, and three p-type ones between the two hybrids'.", "The SiN₄ vacancy (8+), N on Sr (3+), N on Sr (2+), N on Mg (4+) and N on Si (3+) are left out, since each doesn't hold that charge here, and takes electrons from the valence band or from distant atoms. N on Si (5−), N on Si (4−), Si on N (3−) and Si on N (2−) are left out, since each doesn't hold that charge here, and gives electrons to the conduction band or to distant atoms. Whether a defect holds a charge was tested only in PBEsol or r²SCAN, so a state that is left out might be held with the Fermi level between r²SCAN's band edge and HSE06's. A hole or an electron in a wide orbital that is made of a band's own states is taken to move with that band's edge from r²SCAN to HSE06. The formation energies above include that change, which is 0.59 eV for the SiN₄ vacancy (7+, spin 1/2) and 0.59 eV for Mg on Si (−, spin 1/2)."]}, "run_times": {"this_property": ["Our DFT code, r²SCAN single point (72 atoms, 16 k-points): 28 s on 4 vCPUs (Intel Xeon 6975P-C).", "Our DFT code, HSE06 single point with band energies (72 atoms, 2×2×2 k-mesh, bands at 2 k-points): 3.5 min on 32 vCPUs (AMD EPYC).", "Our DFT code, r²SCAN single point with band energies (72 atoms, 3×3×3 k-mesh, bands at 4 k-points): 13 s on 16 vCPUs (AMD EPYC).", "Our DFT code, r²SCAN DFPT Γ-point phonons, permittivity and Born charges with their ground state (72 atoms, 16 k-points, further k-points of its own for the field's response): 5.7 min on 16 vCPUs (AMD EPYC).", "pydefect, finite-size charge corrections, 311 runs: 1 to 4 s each on 4 vCPUs (AMD EPYC), summing to 12 min.", "Our DFT code, r²SCAN DFPT permittivity and Born charges with their ground state (72 atoms, 16 k-points, further k-points of its own for the field's response): 1.7 min on 16 vCPUs (AMD EPYC).", "Our DFT code, RPA@r²SCAN dielectric matrix at one q-point with its ground state (72 atoms, 1 k-point, 3,748 empty bands, 100 eV screening cutoff): 5.4 min on 16 vCPUs (Intel Xeon).", "Our DFT code, DD-RSH-CAM single point (72 atoms, 2×2×2 k-mesh): 2.1 min on 32 vCPUs (AMD EPYC).", "Our DFT code, DD-RSH-CAM's screened stand-in single point with band energies (72 atoms, 2×2×2 k-mesh, bands at 2 k-points): 4.5 min on 32 vCPUs (AMD EPYC).", "Its runs, timed or not, include those on the perfect crystal, and any on an element, but not those behind its hull of competing phases."]}}